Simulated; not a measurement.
{"formula": "Mg2Pd2InGa", "space_group": "Pmc2_1", "property": "electric field gradients and quadrupole couplings", "method": {"name": "r²SCAN", "program": "our DFT code", "known_error": "In our tests on 74 crystals, 83 quadrupole couplings of various elements lay typically 10% from the measured ones, and within 25% four times in five, though small ones can be far off."}, "notes": ["The gradients are for atoms at rest. Vzz is the tensor's principal value of largest size. A coupling is the size of eQVzz/h, for the isotope's tabulated quadrupole moment Q (Stone, IAEA, INDC(NDS)-0833, 2021). A site's number counts its element's sites in the structure's order.", "Spin–orbit coupling is left out, which can move the gradients at and beside In. In our tests it moved some heavy elements' by next to nothing, and Bi's in Bi₂Se₃ by over half."], "caution": "Some of these results are doubtful; see the notes after them.", "structure": {"cell": {"a": 4.226, "b": 8.415, "c": 5.965}, "sites": [["Mg", "2a", 0, 0.2107, 0], ["Mg", "2b", 0.5, 0.0684, 0.2998], ["Pd", "2a", 0, 0.1011, 0.5862], ["Pd", "2b", 0.5, 0.42, 0.0822], ["In", "2a", 0, 0.406, 0.4026], ["Ga", "2b", 0.5, 0.2755, 0.7025]], "relaxed_in": "r²SCAN", "starting_structure": "a calculated one from the Alexandria database"}, "values": {"sites": {"Mg1": {"Vzz_1e21_V_per_m2": -1.02, "asymmetry": 0.87, "isotope": "25Mg", "quadrupole_coupling_size_MHz": 4.93, "highest_NQR_line_MHz": 1.33}, "Mg2": {"Vzz_1e21_V_per_m2": 1.5, "asymmetry": 0.76, "isotope": "25Mg", "quadrupole_coupling_size_MHz": 7.21, "highest_NQR_line_MHz": 1.98}, "Pd1": {"Vzz_1e21_V_per_m2": 1.41, "asymmetry": 0.35, "isotope": "105Pd", "quadrupole_coupling_size_MHz": 22.5, "highest_NQR_line_MHz": 6.6}, "Pd2": {"Vzz_1e21_V_per_m2": 2.11, "asymmetry": 0.61, "isotope": "105Pd", "quadrupole_coupling_size_MHz": 33.7, "highest_NQR_line_MHz": 9.51}, "In": {"Vzz_1e21_V_per_m2": -4.14, "asymmetry": 0.42, "isotope": "115In", "quadrupole_coupling_size_MHz": 77.3, "highest_NQR_line_MHz": 12.7}, "Ga": {"Vzz_1e21_V_per_m2": 4.64, "asymmetry": 0.89, "Vzz_axis": "at 62° to its shortest bond (to Pd)", "isotope": "69Ga", "quadrupole_coupling_size_MHz": 19.2, "highest_NQR_line_MHz": 10.8}}}, "ground_state": {"method": "r²SCAN", "program": "our DFT code", "energy_above_hull_meV_per_atom": 51, "magnetic_order": "none"}, "notes_on_the_results": {"notes": ["By Löwdin's projections, Ga's p orbital along the axis of Vzz holds 0.85 electrons, and the two across it 0.90 each on average. These counts move charge from anions to cations, so they compare only between sites with like neighbours, and to about 0.03 electron. In our tests an imbalance of under 0.2 electron followed the gradient poorly.", "The gradient at Pd1 and Pd2 is what is left of large parts that cancel. In our repeats of gradients over 0.3 × 10²¹ V/m² that passed our other checks, our DFT code's and VASP's sizes differed by over a quarter at 3 of 36 sites of Pd and 12 of 55 of Pt.", "At Mg1, Mg2, Pd1, Pd2 and In, a coarser mesh of k-points may change the gradient by up to a quarter, or by 0.04 × 10²¹ V/m² where it is small.", "Where the asymmetry is near 1, Vzz's sign and axis say little."]}, "run_times": {"this_property": ["Our DFT code, r²SCAN single point with electric field gradients, 2 runs (12 atoms): 18 s (420 k-points) and 27 s (880 k-points) on 16 vCPUs (AMD EPYC).", "Our DFT code, r²SCAN single point (12 atoms, 400 k-points): 64 s on 4 vCPUs (AMD EPYC).", "Together these used 16 vCPU-minutes."]}}